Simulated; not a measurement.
{"series": "A film of polar (Pca2₁) Hf₀.₅Zr₀.₅O₂ (111), 6 cation planes thick, at the polar bulk's lattice, between Rh(111) electrodes", "what_changes": "the amount of O at the top face", "about": "These values are gathered from the members' own records, and the series may have further members that aren't given here. A pair of members is compared in the methods that have both. The methods disagree on it if two put it in opposite orders, each by more than any stated margin, and it's otherwise too close to tell if one is within that margin. Signs are counted likewise. A percentage is null where the mean size is within the margin. Agreement between methods doesn't show that they're right.", "quantities": [{"quantity": "the electron barrier at the top electrode, with the polarisation pointing towards it, with HSE06's band edges, in eV", "methods_and_checks": ["Each is a shorted, periodic stack at 0 K, relaxed in r²SCAN+rVV10 in VASP from one domain, with interfaces that the learned potential PET-MAD proposed. The other methods are single points on that structure. The electrodes are strained onto the film, by amounts and in cells that can differ between members. An alloy is one ordered arrangement. A stack with an electrode of pure Fe, Co or Ni has collinear spin, and any other has no spin, even if it's magnetic. A barrier is the distance from the Fermi level to the film's band edge, extrapolated to its outermost cations along the straight line of the electrostatic potential at its middle's atoms, whose slope is the field. In a polar (001) fluorite that line is fitted with a tail from each face, which falls to 31% a plane, so its field is the one that the middle would have without the faces' distortions. The values with HSE06's edges are r²SCAN+rVV10's, moved by HSE06's shift of the edge in the film's bulk, so for one bulk their changes are r²SCAN+rVV10's own. These ideal interfaces miss our marks against measured ones, which are rough, oxidised and full of defects. Our 52 barriers with HSE06's edges are a mean of 0.6 eV (28%) off, counting three that we couldn't calculate as wholly wrong, and their changes between electrodes 0.47 eV (94%), with 71% of signs right. In GaN the Fermi level always came out too near the valence band, by up to 1.2 eV. In our own tests, HSE06 in the whole stack differed from its edges alone by a mean of 0.15 eV, and by up to 0.7 (25%). An electrode twice as thick moved two stacks' barriers by up to 0.07 eV (3%), and Quantum ESPRESSO matched VASP's PBEsol barriers to a mean of 0.01 eV (under 1%). Faces of nearly the same energy can have very different barriers, and the search can miss a lower one. Between HfO₂, Hf₀.₅Zr₀.₅O₂ and ZrO₂ on one electrode, beyond the usual shift between those films, 30% of the barriers differed by over 0.25 eV (14% of their mean), and the worst by 2.5 eV, which can reverse the change on switching. So such a difference may come from the face that was found, and not from the film or electrode."], "members": [{"member": "1 O removed for each outermost cation", "HSE06's edges on r²SCAN+rVV10's line-up": 1.77}, {"member": "1/2 O removed for each outermost cation", "HSE06's edges on r²SCAN+rVV10's line-up": 2.29}, {"member": "no change", "HSE06's edges on r²SCAN+rVV10's line-up": 2.58}, {"member": "1/2 O added for each outermost cation", "note": "The film is reconstructed at the face that the polarisation points towards, which can move a barrier by several tenths of an eV. It has doubts on the k-mesh.", "HSE06's edges on r²SCAN+rVV10's line-up": 3.26}, {"member": "1 O added for each outermost cation", "note": "The film is reconstructed at the face that the polarisation points away from, which can move a barrier by several tenths of an eV.", "HSE06's edges on r²SCAN+rVV10's line-up": 3.38}]}, {"quantity": "the electron barrier at the top electrode, with the polarisation pointing towards it, in eV", "methods_and_checks": ["Each is a shorted, periodic stack at 0 K, relaxed in r²SCAN+rVV10 in VASP from one domain, with interfaces that the learned potential PET-MAD proposed. The other methods are single points on that structure. The electrodes are strained onto the film, by amounts and in cells that can differ between members. An alloy is one ordered arrangement. A stack with an electrode of pure Fe, Co or Ni has collinear spin, and any other has no spin, even if it's magnetic. A barrier is the distance from the Fermi level to the film's band edge, extrapolated to its outermost cations along the straight line of the electrostatic potential at its middle's atoms, whose slope is the field. In a polar (001) fluorite that line is fitted with a tail from each face, which falls to 31% a plane, so its field is the one that the middle would have without the faces' distortions. These ideal interfaces miss our marks against measured ones, which are rough, oxidised and full of defects. Our 52 barriers with HSE06's edges are a mean of 0.6 eV (28%) off, counting three that we couldn't calculate as wholly wrong, and their changes between electrodes 0.47 eV (94%), with 71% of signs right. In GaN the Fermi level always came out too near the valence band, by up to 1.2 eV. In our own tests, HSE06 in the whole stack differed from its edges alone by a mean of 0.15 eV, and by up to 0.7 (25%). An electrode twice as thick moved two stacks' barriers by up to 0.07 eV (3%), and Quantum ESPRESSO matched VASP's PBEsol barriers to a mean of 0.01 eV (under 1%). Faces of nearly the same energy can have very different barriers, and the search can miss a lower one. Between HfO₂, Hf₀.₅Zr₀.₅O₂ and ZrO₂ on one electrode, beyond the usual shift between those films, 30% of the barriers differed by over 0.25 eV (14% of their mean), and the worst by 2.5 eV, which can reverse the change on switching. So such a difference may come from the face that was found, and not from the film or electrode."], "members": [{"member": "1 O removed for each outermost cation", "r²SCAN+rVV10": 1.35, "PBEsol": 1.17, "LDA": 1.12, "RPBE": 1.22, "TASK": 1.59}, {"member": "1/2 O removed for each outermost cation", "r²SCAN+rVV10": 1.87, "PBEsol": 1.62, "LDA": 1.56, "RPBE": 1.69, "TASK": 2.24}, {"member": "no change", "r²SCAN+rVV10": 2.16, "PBEsol": 1.88, "LDA": 1.82, "RPBE": 1.94, "TASK": 2.56}, {"member": "1/2 O added for each outermost cation", "note": "The film is reconstructed at the face that the polarisation points towards, which can move a barrier by several tenths of an eV. It has doubts on the k-mesh.", "r²SCAN+rVV10": 2.84, "PBEsol": 2.48, "LDA": 2.43, "RPBE": 2.56, "TASK": 3.32}, {"member": "1 O added for each outermost cation", "note": "The film is reconstructed at the face that the polarisation points away from, which can move a barrier by several tenths of an eV.", "r²SCAN+rVV10": 2.96, "PBEsol": 2.57, "LDA": 2.52, "RPBE": 2.66, "TASK": 3.5}], "agreement": {"margin": 0.05, "all methods": {"on_each_member's_sign": {"agree": 5, "disagree": 0}, "on_each_pair's_order": {"agree": 10, "disagree": 0}}, "PBEsol against r²SCAN+rVV10": {"on_each_member's_sign": {"agree": 5, "disagree": 0}, "on_each_pair's_order": {"agree": 10, "disagree": 0}, "mean_difference": -0.292, "mean_absolute_difference_as_percent_of_the_mean_size": 13.1, "mean_absolute_difference_in_changes_between_members_as_percent_of_their_mean_size": 12.6}, "LDA against r²SCAN+rVV10": {"on_each_member's_sign": {"agree": 5, "disagree": 0}, "on_each_pair's_order": {"agree": 10, "disagree": 0}, "mean_difference": -0.346, "mean_absolute_difference_as_percent_of_the_mean_size": 15.5, "mean_absolute_difference_in_changes_between_members_as_percent_of_their_mean_size": 12.4}, "RPBE against r²SCAN+rVV10": {"on_each_member's_sign": {"agree": 5, "disagree": 0}, "on_each_pair's_order": {"agree": 10, "disagree": 0}, "mean_difference": -0.222, "mean_absolute_difference_as_percent_of_the_mean_size": 9.9, "mean_absolute_difference_in_changes_between_members_as_percent_of_their_mean_size": 10.5}, "TASK against r²SCAN+rVV10": {"on_each_member's_sign": {"agree": 5, "disagree": 0}, "on_each_pair's_order": {"agree": 10, "disagree": 0}, "mean_difference": 0.406, "mean_absolute_difference_as_percent_of_the_mean_size": 18.2, "mean_absolute_difference_in_changes_between_members_as_percent_of_their_mean_size": 16.9}}}, {"quantity": "the electron barrier at the top electrode, with the polarisation pointing away from it, with HSE06's band edges, in eV", "methods_and_checks": ["Each is a shorted, periodic stack at 0 K, relaxed in r²SCAN+rVV10 in VASP from one domain, with interfaces that the learned potential PET-MAD proposed. The other methods are single points on that structure. The electrodes are strained onto the film, by amounts and in cells that can differ between members. An alloy is one ordered arrangement. A stack with an electrode of pure Fe, Co or Ni has collinear spin, and any other has no spin, even if it's magnetic. A barrier is the distance from the Fermi level to the film's band edge, extrapolated to its outermost cations along the straight line of the electrostatic potential at its middle's atoms, whose slope is the field. In a polar (001) fluorite that line is fitted with a tail from each face, which falls to 31% a plane, so its field is the one that the middle would have without the faces' distortions. The values with HSE06's edges are r²SCAN+rVV10's, moved by HSE06's shift of the edge in the film's bulk, so for one bulk their changes are r²SCAN+rVV10's own. These ideal interfaces miss our marks against measured ones, which are rough, oxidised and full of defects. Our 52 barriers with HSE06's edges are a mean of 0.6 eV (28%) off, counting three that we couldn't calculate as wholly wrong, and their changes between electrodes 0.47 eV (94%), with 71% of signs right. In GaN the Fermi level always came out too near the valence band, by up to 1.2 eV. In our own tests, HSE06 in the whole stack differed from its edges alone by a mean of 0.15 eV, and by up to 0.7 (25%). An electrode twice as thick moved two stacks' barriers by up to 0.07 eV (3%), and Quantum ESPRESSO matched VASP's PBEsol barriers to a mean of 0.01 eV (under 1%). Faces of nearly the same energy can have very different barriers, and the search can miss a lower one. Between HfO₂, Hf₀.₅Zr₀.₅O₂ and ZrO₂ on one electrode, beyond the usual shift between those films, 30% of the barriers differed by over 0.25 eV (14% of their mean), and the worst by 2.5 eV, which can reverse the change on switching. So such a difference may come from the face that was found, and not from the film or electrode."], "members": [{"member": "1 O removed for each outermost cation", "HSE06's edges on r²SCAN+rVV10's line-up": 2.07}, {"member": "1/2 O removed for each outermost cation", "HSE06's edges on r²SCAN+rVV10's line-up": 2.21}, {"member": "no change", "HSE06's edges on r²SCAN+rVV10's line-up": 2.48}, {"member": "1/2 O added for each outermost cation", "note": "The film is reconstructed at the face that the polarisation points towards, which can move a barrier by several tenths of an eV. It has doubts on the k-mesh.", "HSE06's edges on r²SCAN+rVV10's line-up": 3.08}, {"member": "1 O added for each outermost cation", "note": "The film is reconstructed at the face that the polarisation points away from, which can move a barrier by several tenths of an eV.", "HSE06's edges on r²SCAN+rVV10's line-up": 3.25}]}, {"quantity": "the electron barrier at the top electrode, with the polarisation pointing away from it, in eV", "methods_and_checks": ["Each is a shorted, periodic stack at 0 K, relaxed in r²SCAN+rVV10 in VASP from one domain, with interfaces that the learned potential PET-MAD proposed. The other methods are single points on that structure. The electrodes are strained onto the film, by amounts and in cells that can differ between members. An alloy is one ordered arrangement. A stack with an electrode of pure Fe, Co or Ni has collinear spin, and any other has no spin, even if it's magnetic. A barrier is the distance from the Fermi level to the film's band edge, extrapolated to its outermost cations along the straight line of the electrostatic potential at its middle's atoms, whose slope is the field. In a polar (001) fluorite that line is fitted with a tail from each face, which falls to 31% a plane, so its field is the one that the middle would have without the faces' distortions. These ideal interfaces miss our marks against measured ones, which are rough, oxidised and full of defects. Our 52 barriers with HSE06's edges are a mean of 0.6 eV (28%) off, counting three that we couldn't calculate as wholly wrong, and their changes between electrodes 0.47 eV (94%), with 71% of signs right. In GaN the Fermi level always came out too near the valence band, by up to 1.2 eV. In our own tests, HSE06 in the whole stack differed from its edges alone by a mean of 0.15 eV, and by up to 0.7 (25%). An electrode twice as thick moved two stacks' barriers by up to 0.07 eV (3%), and Quantum ESPRESSO matched VASP's PBEsol barriers to a mean of 0.01 eV (under 1%). Faces of nearly the same energy can have very different barriers, and the search can miss a lower one. Between HfO₂, Hf₀.₅Zr₀.₅O₂ and ZrO₂ on one electrode, beyond the usual shift between those films, 30% of the barriers differed by over 0.25 eV (14% of their mean), and the worst by 2.5 eV, which can reverse the change on switching. So such a difference may come from the face that was found, and not from the film or electrode."], "members": [{"member": "1 O removed for each outermost cation", "r²SCAN+rVV10": 1.65, "PBEsol": 1.42, "LDA": 1.37, "RPBE": 1.48, "TASK": 1.95}, {"member": "1/2 O removed for each outermost cation", "r²SCAN+rVV10": 1.79, "PBEsol": 1.53, "LDA": 1.48, "RPBE": 1.6, "TASK": 2.15}, {"member": "no change", "r²SCAN+rVV10": 2.06, "PBEsol": 1.79, "LDA": 1.74, "RPBE": 1.85, "TASK": 2.45}, {"member": "1/2 O added for each outermost cation", "note": "The film is reconstructed at the face that the polarisation points towards, which can move a barrier by several tenths of an eV. It has doubts on the k-mesh.", "r²SCAN+rVV10": 2.65, "PBEsol": 2.3, "LDA": 2.25, "RPBE": 2.37, "TASK": 3.13}, {"member": "1 O added for each outermost cation", "note": "The film is reconstructed at the face that the polarisation points away from, which can move a barrier by several tenths of an eV.", "r²SCAN+rVV10": 2.83, "PBEsol": 2.41, "LDA": 2.37, "RPBE": 2.5, "TASK": 3.35}], "agreement": {"margin": 0.05, "all methods": {"on_each_member's_sign": {"agree": 5, "disagree": 0}, "on_each_pair's_order": {"agree": 10, "disagree": 0}}, "PBEsol against r²SCAN+rVV10": {"on_each_member's_sign": {"agree": 5, "disagree": 0}, "on_each_pair's_order": {"agree": 10, "disagree": 0}, "mean_difference": -0.306, "mean_absolute_difference_as_percent_of_the_mean_size": 13.9, "mean_absolute_difference_in_changes_between_members_as_percent_of_their_mean_size": 14.6}, "LDA against r²SCAN+rVV10": {"on_each_member's_sign": {"agree": 5, "disagree": 0}, "on_each_pair's_order": {"agree": 10, "disagree": 0}, "mean_difference": -0.354, "mean_absolute_difference_as_percent_of_the_mean_size": 16.1, "mean_absolute_difference_in_changes_between_members_as_percent_of_their_mean_size": 14.0}, "RPBE against r²SCAN+rVV10": {"on_each_member's_sign": {"agree": 5, "disagree": 0}, "on_each_pair's_order": {"agree": 10, "disagree": 0}, "mean_difference": -0.236, "mean_absolute_difference_as_percent_of_the_mean_size": 10.7, "mean_absolute_difference_in_changes_between_members_as_percent_of_their_mean_size": 12.7}, "TASK against r²SCAN+rVV10": {"on_each_member's_sign": {"agree": 5, "disagree": 0}, "on_each_pair's_order": {"agree": 10, "disagree": 0}, "mean_difference": 0.41, "mean_absolute_difference_as_percent_of_the_mean_size": 18.7, "mean_absolute_difference_in_changes_between_members_as_percent_of_their_mean_size": 17.4}}}, {"quantity": "the upward polarisation in the film's middle, as a share of the bulk's at the same strain, after relaxing from the upward state", "methods_and_checks": ["Each is a shorted, periodic stack at 0 K, relaxed in r²SCAN+rVV10 in VASP from one domain, with interfaces that the learned potential PET-MAD proposed. The other methods are single points on that structure. The electrodes are strained onto the film, by amounts and in cells that can differ between members. An alloy is one ordered arrangement. A stack with an electrode of pure Fe, Co or Ni has collinear spin, and any other has no spin, even if it's magnetic. The barriers' changes on switching also miss our mark. Eight are a mean of 0.7 eV (130%) from measured ones, which is worse than guessing no change. SrRuO₃'s screening length on BaTiO₃ is 2.1 and 3.4 times two measured ones. An electrode twice as thick moved two stacks' changes by 0.05 eV (14 and 10%). Faces of nearly the same energy can have very different barriers, and the search can miss a lower one. Between HfO₂, Hf₀.₅Zr₀.₅O₂ and ZrO₂ on one electrode, beyond the usual shift between those films, 30% of the barriers differed by over 0.25 eV (14% of their mean), and the worst by 2.5 eV, which can reverse the change on switching. So such a difference may come from the face that was found, and not from the film or electrode."], "members": [{"member": "1 O removed for each outermost cation", "r²SCAN+rVV10": 0.78}, {"member": "1/2 O removed for each outermost cation", "r²SCAN+rVV10": 0.96}, {"member": "no change", "r²SCAN+rVV10": 1.05}, {"member": "1/2 O added for each outermost cation", "note": "The film is reconstructed at the face that the polarisation points towards, which can move a barrier by several tenths of an eV. It has doubts on the k-mesh.", "r²SCAN+rVV10": 1.28}, {"member": "1 O added for each outermost cation", "note": "The film is reconstructed at the face that the polarisation points away from, which can move a barrier by several tenths of an eV.", "r²SCAN+rVV10": 1.27}]}, {"quantity": "the downward polarisation in the film's middle, as a share of the bulk's at the same strain, after relaxing from the downward state", "methods_and_checks": ["Each is a shorted, periodic stack at 0 K, relaxed in r²SCAN+rVV10 in VASP from one domain, with interfaces that the learned potential PET-MAD proposed. The other methods are single points on that structure. The electrodes are strained onto the film, by amounts and in cells that can differ between members. An alloy is one ordered arrangement. A stack with an electrode of pure Fe, Co or Ni has collinear spin, and any other has no spin, even if it's magnetic. The barriers' changes on switching also miss our mark. Eight are a mean of 0.7 eV (130%) from measured ones, which is worse than guessing no change. SrRuO₃'s screening length on BaTiO₃ is 2.1 and 3.4 times two measured ones. An electrode twice as thick moved two stacks' changes by 0.05 eV (14 and 10%). Faces of nearly the same energy can have very different barriers, and the search can miss a lower one. Between HfO₂, Hf₀.₅Zr₀.₅O₂ and ZrO₂ on one electrode, beyond the usual shift between those films, 30% of the barriers differed by over 0.25 eV (14% of their mean), and the worst by 2.5 eV, which can reverse the change on switching. So such a difference may come from the face that was found, and not from the film or electrode."], "members": [{"member": "1 O removed for each outermost cation", "r²SCAN+rVV10": 1.16}, {"member": "1/2 O removed for each outermost cation", "r²SCAN+rVV10": 1.11}, {"member": "1/2 O added for each outermost cation", "note": "The film is reconstructed at the face that the polarisation points towards, which can move a barrier by several tenths of an eV. It has doubts on the k-mesh.", "r²SCAN+rVV10": 0.83}, {"member": "1 O added for each outermost cation", "note": "The film is reconstructed at the face that the polarisation points away from, which can move a barrier by several tenths of an eV.", "r²SCAN+rVV10": 0.7}]}, {"quantity": "the top electrode's electron barrier with the polarisation pointing away from it, less that with it pointing towards it, in eV", "methods_and_checks": ["Each is a shorted, periodic stack at 0 K, relaxed in r²SCAN+rVV10 in VASP from one domain, with interfaces that the learned potential PET-MAD proposed. The other methods are single points on that structure. The electrodes are strained onto the film, by amounts and in cells that can differ between members. An alloy is one ordered arrangement. A stack with an electrode of pure Fe, Co or Ni has collinear spin, and any other has no spin, even if it's magnetic. A barrier is the distance from the Fermi level to the film's band edge, extrapolated to its outermost cations along the straight line of the electrostatic potential at its middle's atoms, whose slope is the field. In a polar (001) fluorite that line is fitted with a tail from each face, which falls to 31% a plane, so its field is the one that the middle would have without the faces' distortions. A cubic electrode on a perovskite starts from one registry in both polarities, and otherwise each polarity has its own lowest interfaces. A change in their bonding can outweigh the imperfect screening, and reverse the sign. The barriers' changes on switching also miss our mark. Eight are a mean of 0.7 eV (130%) from measured ones, which is worse than guessing no change. SrRuO₃'s screening length on BaTiO₃ is 2.1 and 3.4 times two measured ones. An electrode twice as thick moved two stacks' changes by 0.05 eV (14 and 10%). Faces of nearly the same energy can have very different barriers, and the search can miss a lower one. Between HfO₂, Hf₀.₅Zr₀.₅O₂ and ZrO₂ on one electrode, beyond the usual shift between those films, 30% of the barriers differed by over 0.25 eV (14% of their mean), and the worst by 2.5 eV, which can reverse the change on switching. So such a difference may come from the face that was found, and not from the film or electrode."], "members": [{"member": "1 O removed for each outermost cation", "r²SCAN+rVV10": 0.3, "PBEsol": 0.25, "LDA": 0.26, "RPBE": 0.26, "TASK": 0.36}, {"member": "1/2 O removed for each outermost cation", "r²SCAN+rVV10": -0.08, "PBEsol": -0.09, "LDA": -0.08, "RPBE": -0.09, "TASK": -0.09}, {"member": "no change", "r²SCAN+rVV10": -0.1, "PBEsol": -0.09, "LDA": -0.08, "RPBE": -0.09, "TASK": -0.1}, {"member": "1/2 O added for each outermost cation", "note": "The film is reconstructed at the face that the polarisation points towards, which can move a barrier by several tenths of an eV. It has doubts on the k-mesh.", "r²SCAN+rVV10": -0.19, "PBEsol": -0.18, "LDA": -0.18, "RPBE": -0.18, "TASK": -0.2}, {"member": "1 O added for each outermost cation", "note": "The film is reconstructed at the face that the polarisation points away from, which can move a barrier by several tenths of an eV.", "r²SCAN+rVV10": -0.13, "PBEsol": -0.16, "LDA": -0.15, "RPBE": -0.16, "TASK": -0.15}], "agreement": {"margin": 0.05, "all methods": {"on_each_member's_sign": {"agree": 5, "disagree": 0}, "on_each_pair's_order": {"agree": 6, "disagree": 0, "too_close_to_tell": 4}}, "PBEsol against r²SCAN+rVV10": {"on_each_member's_sign": {"agree": 5, "disagree": 0}, "on_each_pair's_order": {"agree": 6, "disagree": 0, "too_close_to_tell": 4}, "mean_difference": -0.014, "mean_absolute_difference_as_percent_of_the_mean_size": 13.7, "mean_absolute_difference_in_changes_between_members_as_percent_of_their_mean_size": 15.5}, "LDA against r²SCAN+rVV10": {"on_each_member's_sign": {"agree": 5, "disagree": 0}, "on_each_pair's_order": {"agree": 6, "disagree": 0, "too_close_to_tell": 4}, "mean_difference": -0.006, "mean_absolute_difference_as_percent_of_the_mean_size": 11.2, "mean_absolute_difference_in_changes_between_members_as_percent_of_their_mean_size": 14.6}, "RPBE against r²SCAN+rVV10": {"on_each_member's_sign": {"agree": 5, "disagree": 0}, "on_each_pair's_order": {"agree": 6, "disagree": 0, "too_close_to_tell": 4}, "mean_difference": -0.012, "mean_absolute_difference_as_percent_of_the_mean_size": 12.5, "mean_absolute_difference_in_changes_between_members_as_percent_of_their_mean_size": 13.6}, "TASK against r²SCAN+rVV10": {"on_each_member's_sign": {"agree": 5, "disagree": 0}, "on_each_pair's_order": {"agree": 6, "disagree": 0, "too_close_to_tell": 4}, "mean_difference": 0.004, "mean_absolute_difference_as_percent_of_the_mean_size": 12.5, "mean_absolute_difference_in_changes_between_members_as_percent_of_their_mean_size": 16.5}}}, {"quantity": "the top electrode's effective screening length, in Å", "methods_and_checks": ["Each is a shorted, periodic stack at 0 K, relaxed in r²SCAN+rVV10 in VASP from one domain, with interfaces that the learned potential PET-MAD proposed. The other methods are single points on that structure. The electrodes are strained onto the film, by amounts and in cells that can differ between members. An alloy is one ordered arrangement. A stack with an electrode of pure Fe, Co or Ni has collinear spin, and any other has no spin, even if it's magnetic. A barrier is the distance from the Fermi level to the film's band edge, extrapolated to its outermost cations along the straight line of the electrostatic potential at its middle's atoms, whose slope is the field. In a polar (001) fluorite that line is fitted with a tail from each face, which falls to 31% a plane, so its field is the one that the middle would have without the faces' distortions. The effective screening length is ε₀ times the barrier's change on switching, over the displacement field's. A cubic electrode on a perovskite starts from one registry in both polarities, and otherwise each polarity has its own lowest interfaces. A change in their bonding can outweigh the imperfect screening, and reverse the sign. The barriers' changes on switching also miss our mark. Eight are a mean of 0.7 eV (130%) from measured ones, which is worse than guessing no change. SrRuO₃'s screening length on BaTiO₃ is 2.1 and 3.4 times two measured ones. An electrode twice as thick moved two stacks' changes by 0.05 eV (14 and 10%). Faces of nearly the same energy can have very different barriers, and the search can miss a lower one. Between HfO₂, Hf₀.₅Zr₀.₅O₂ and ZrO₂ on one electrode, beyond the usual shift between those films, 30% of the barriers differed by over 0.25 eV (14% of their mean), and the worst by 2.5 eV, which can reverse the change on switching. So such a difference may come from the face that was found, and not from the film or electrode."], "members": [{"member": "1 O removed for each outermost cation", "r²SCAN+rVV10": 0.043}, {"member": "1/2 O removed for each outermost cation", "r²SCAN+rVV10": -0.011}, {"member": "no change", "r²SCAN+rVV10": -0.013}, {"member": "1/2 O added for each outermost cation", "note": "The film is reconstructed at the face that the polarisation points towards, which can move a barrier by several tenths of an eV. It has doubts on the k-mesh.", "r²SCAN+rVV10": -0.024}, {"member": "1 O added for each outermost cation", "note": "The film is reconstructed at the face that the polarisation points away from, which can move a barrier by several tenths of an eV.", "r²SCAN+rVV10": -0.018}]}, {"quantity": "the built-in voltage, as the top's electron barrier less the bottom's at no displacement field, in V", "methods_and_checks": ["Each is a shorted, periodic stack at 0 K, relaxed in r²SCAN+rVV10 in VASP from one domain, with interfaces that the learned potential PET-MAD proposed. The other methods are single points on that structure. The electrodes are strained onto the film, by amounts and in cells that can differ between members. An alloy is one ordered arrangement. A stack with an electrode of pure Fe, Co or Ni has collinear spin, and any other has no spin, even if it's magnetic. A barrier is the distance from the Fermi level to the film's band edge, extrapolated to its outermost cations along the straight line of the electrostatic potential at its middle's atoms, whose slope is the field. In a polar (001) fluorite that line is fitted with a tail from each face, which falls to 31% a plane, so its field is the one that the middle would have without the faces' distortions. The four built-in voltages that we checked against measurements were a mean of 1.3 V (about 190%) off, and two had the wrong sign. Faces of nearly the same energy can have very different barriers, and the search can miss a lower one. Between HfO₂, Hf₀.₅Zr₀.₅O₂ and ZrO₂ on one electrode, beyond the usual shift between those films, 30% of the barriers differed by over 0.25 eV (14% of their mean), and the worst by 2.5 eV, which can reverse the change on switching. So such a difference may come from the face that was found, and not from the film or electrode."], "members": [{"member": "1 O removed for each outermost cation", "r²SCAN+rVV10": -0.51, "PBEsol": -0.45, "LDA": -0.45, "RPBE": -0.46, "TASK": -0.63}, {"member": "1/2 O removed for each outermost cation", "r²SCAN+rVV10": -0.23, "PBEsol": -0.21, "LDA": -0.21, "RPBE": -0.21, "TASK": -0.26}, {"member": "1/2 O added for each outermost cation", "note": "The film is reconstructed at the face that the polarisation points towards, which can move a barrier by several tenths of an eV. It has doubts on the k-mesh.", "r²SCAN+rVV10": 0.51, "PBEsol": 0.44, "LDA": 0.44, "RPBE": 0.45, "TASK": 0.58}, {"member": "1 O added for each outermost cation", "note": "The film is reconstructed at the face that the polarisation points away from, which can move a barrier by several tenths of an eV.", "r²SCAN+rVV10": 0.7, "PBEsol": 0.57, "LDA": 0.58, "RPBE": 0.6, "TASK": 0.83}], "agreement": {"margin": 0.05, "all methods": {"on_each_member's_sign": {"agree": 4, "disagree": 0}, "on_each_pair's_order": {"agree": 6, "disagree": 0}}, "PBEsol against r²SCAN+rVV10": {"on_each_member's_sign": {"agree": 4, "disagree": 0}, "on_each_pair's_order": {"agree": 6, "disagree": 0}, "mean_difference": -0.03, "mean_absolute_difference_as_percent_of_the_mean_size": 14.4, "mean_absolute_difference_in_changes_between_members_as_percent_of_their_mean_size": 15.1}, "LDA against r²SCAN+rVV10": {"on_each_member's_sign": {"agree": 4, "disagree": 0}, "on_each_pair's_order": {"agree": 6, "disagree": 0}, "mean_difference": -0.0275, "mean_absolute_difference_as_percent_of_the_mean_size": 13.8, "mean_absolute_difference_in_changes_between_members_as_percent_of_their_mean_size": 14.4}, "RPBE against r²SCAN+rVV10": {"on_each_member's_sign": {"agree": 4, "disagree": 0}, "on_each_pair's_order": {"agree": 6, "disagree": 0}, "mean_difference": -0.0225, "mean_absolute_difference_as_percent_of_the_mean_size": 11.8, "mean_absolute_difference_in_changes_between_members_as_percent_of_their_mean_size": 12.1}, "TASK against r²SCAN+rVV10": {"on_each_member's_sign": {"agree": 4, "disagree": 0}, "on_each_pair's_order": {"agree": 6, "disagree": 0}, "mean_difference": 0.0125, "mean_absolute_difference_as_percent_of_the_mean_size": 17.9, "mean_absolute_difference_in_changes_between_members_as_percent_of_their_mean_size": 19.5}}}, {"quantity": "the energy polarised upwards less downwards, in J/m²", "methods_and_checks": ["Each is a shorted, periodic stack at 0 K, relaxed in r²SCAN+rVV10 in VASP from one domain, with interfaces that the learned potential PET-MAD proposed. The other methods are single points on that structure. The electrodes are strained onto the film, by amounts and in cells that can differ between members. An alloy is one ordered arrangement. A stack with an electrode of pure Fe, Co or Ni has collinear spin, and any other has no spin, even if it's magnetic. These energies have no measured values to be checked against. Faces of nearly the same energy can have very different barriers, and the search can miss a lower one. Between HfO₂, Hf₀.₅Zr₀.₅O₂ and ZrO₂ on one electrode, beyond the usual shift between those films, 30% of the barriers differed by over 0.25 eV (14% of their mean), and the worst by 2.5 eV, which can reverse the change on switching. So such a difference may come from the face that was found, and not from the film or electrode."], "members": [{"member": "1 O removed for each outermost cation", "r²SCAN+rVV10": 0.35, "PBEsol": 0.39, "LDA": 0.41, "RPBE": 0.29}, {"member": "1/2 O removed for each outermost cation", "r²SCAN+rVV10": -0.05, "PBEsol": -0.03, "LDA": 0.01, "RPBE": -0.12}, {"member": "1/2 O added for each outermost cation", "note": "The film is reconstructed at the face that the polarisation points towards, which can move a barrier by several tenths of an eV. It has doubts on the k-mesh.", "r²SCAN+rVV10": -0.52, "PBEsol": -0.45, "LDA": -0.46, "RPBE": -0.38}, {"member": "1 O added for each outermost cation", "note": "The film is reconstructed at the face that the polarisation points away from, which can move a barrier by several tenths of an eV.", "r²SCAN+rVV10": -0.61, "PBEsol": -0.5, "LDA": -0.47, "RPBE": -0.62}], "agreement": {"margin": 0.03, "all methods": {"on_each_member's_sign": {"agree": 3, "disagree": 0, "too_close_to_tell": 1}, "on_each_pair's_order": {"agree": 5, "disagree": 0, "too_close_to_tell": 1}}, "PBEsol against r²SCAN+rVV10": {"on_each_member's_sign": {"agree": 3, "disagree": 0, "too_close_to_tell": 1}, "on_each_pair's_order": {"agree": 6, "disagree": 0}, "mean_difference": 0.06, "mean_absolute_difference_as_percent_of_the_mean_size": 15.7, "mean_absolute_difference_in_changes_between_members_as_percent_of_their_mean_size": 9.0}, "LDA against r²SCAN+rVV10": {"on_each_member's_sign": {"agree": 3, "disagree": 0, "too_close_to_tell": 1}, "on_each_pair's_order": {"agree": 5, "disagree": 0, "too_close_to_tell": 1}, "mean_difference": 0.08, "mean_absolute_difference_as_percent_of_the_mean_size": 20.9, "mean_absolute_difference_in_changes_between_members_as_percent_of_their_mean_size": 7.2}, "RPBE against r²SCAN+rVV10": {"on_each_member's_sign": {"agree": 4, "disagree": 0}, "on_each_pair's_order": {"agree": 6, "disagree": 0}, "mean_difference": 0.0, "mean_absolute_difference_as_percent_of_the_mean_size": 18.3, "mean_absolute_difference_in_changes_between_members_as_percent_of_their_mean_size": 20.3}}}, {"quantity": "the energy of the change, with the film polarised upwards, in eV for each atom or OH added, removed or replaced, against the gases' molecules", "methods_and_checks": ["Each is a shorted, periodic stack at 0 K, relaxed in r²SCAN+rVV10 in VASP from one domain, with interfaces that the learned potential PET-MAD proposed. The other methods are single points on that structure. The electrodes are strained onto the film, by amounts and in cells that can differ between members. An alloy is one ordered arrangement. A stack with an electrode of pure Fe, Co or Ni has collinear spin, and any other has no spin, even if it's magnetic. These energies have no measured values to be checked against. Faces of nearly the same energy can have very different barriers, and the search can miss a lower one. Between HfO₂, Hf₀.₅Zr₀.₅O₂ and ZrO₂ on one electrode, beyond the usual shift between those films, 30% of the barriers differed by over 0.25 eV (14% of their mean), and the worst by 2.5 eV, which can reverse the change on switching. So such a difference may come from the face that was found, and not from the film or electrode."], "members": [{"member": "1 O removed for each outermost cation", "r²SCAN+rVV10": 3.98, "PBEsol": 3.64, "LDA": 4.08, "RPBE": 3.15}, {"member": "1/2 O removed for each outermost cation", "r²SCAN+rVV10": 3.41, "PBEsol": 3.08, "LDA": 3.51, "RPBE": 2.64}, {"member": "1/2 O added for each outermost cation", "note": "The film is reconstructed at the face that the polarisation points towards, which can move a barrier by several tenths of an eV. It has doubts on the k-mesh.", "r²SCAN+rVV10": -2.61, "PBEsol": -2.32, "LDA": -2.73, "RPBE": -1.77}, {"member": "1 O added for each outermost cation", "note": "The film is reconstructed at the face that the polarisation points away from, which can move a barrier by several tenths of an eV.", "r²SCAN+rVV10": -1.96, "PBEsol": -1.8, "LDA": -2.17, "RPBE": -1.4}], "agreement": {"margin": 0.05, "all methods": {"on_each_member's_sign": {"agree": 4, "disagree": 0}, "on_each_pair's_order": {"agree": 6, "disagree": 0}}, "PBEsol against r²SCAN+rVV10": {"on_each_member's_sign": {"agree": 4, "disagree": 0}, "on_each_pair's_order": {"agree": 6, "disagree": 0}, "mean_difference": -0.055, "mean_absolute_difference_as_percent_of_the_mean_size": 9.4, "mean_absolute_difference_in_changes_between_members_as_percent_of_their_mean_size": 9.5}, "LDA against r²SCAN+rVV10": {"on_each_member's_sign": {"agree": 4, "disagree": 0}, "on_each_pair's_order": {"agree": 6, "disagree": 0}, "mean_difference": -0.0325, "mean_absolute_difference_as_percent_of_the_mean_size": 4.4, "mean_absolute_difference_in_changes_between_members_as_percent_of_their_mean_size": 4.6}, "RPBE against r²SCAN+rVV10": {"on_each_member's_sign": {"agree": 4, "disagree": 0}, "on_each_pair's_order": {"agree": 6, "disagree": 0}, "mean_difference": -0.05, "mean_absolute_difference_as_percent_of_the_mean_size": 25.1, "mean_absolute_difference_in_changes_between_members_as_percent_of_their_mean_size": 25.2}}}, {"quantity": "the energy of the change, with the film polarised downwards, in eV for each atom or OH added, removed or replaced, against the gases' molecules", "methods_and_checks": ["Each is a shorted, periodic stack at 0 K, relaxed in r²SCAN+rVV10 in VASP from one domain, with interfaces that the learned potential PET-MAD proposed. The other methods are single points on that structure. The electrodes are strained onto the film, by amounts and in cells that can differ between members. An alloy is one ordered arrangement. A stack with an electrode of pure Fe, Co or Ni has collinear spin, and any other has no spin, even if it's magnetic. These energies have no measured values to be checked against. Faces of nearly the same energy can have very different barriers, and the search can miss a lower one. Between HfO₂, Hf₀.₅Zr₀.₅O₂ and ZrO₂ on one electrode, beyond the usual shift between those films, 30% of the barriers differed by over 0.25 eV (14% of their mean), and the worst by 2.5 eV, which can reverse the change on switching. So such a difference may come from the face that was found, and not from the film or electrode."], "members": [{"member": "1 O removed for each outermost cation", "r²SCAN+rVV10": 3.73, "PBEsol": 3.37, "LDA": 3.79, "RPBE": 2.94}, {"member": "1/2 O removed for each outermost cation", "r²SCAN+rVV10": 3.49, "PBEsol": 3.12, "LDA": 3.5, "RPBE": 2.81}, {"member": "1/2 O added for each outermost cation", "note": "The film is reconstructed at the face that the polarisation points towards, which can move a barrier by several tenths of an eV. It has doubts on the k-mesh.", "r²SCAN+rVV10": -1.88, "PBEsol": -1.68, "LDA": -2.08, "RPBE": -1.24}, {"member": "1 O added for each outermost cation", "note": "The film is reconstructed at the face that the polarisation points away from, which can move a barrier by several tenths of an eV.", "r²SCAN+rVV10": -1.53, "PBEsol": -1.44, "LDA": -1.84, "RPBE": -0.97}], "agreement": {"margin": 0.05, "all methods": {"on_each_member's_sign": {"agree": 4, "disagree": 0}, "on_each_pair's_order": {"agree": 6, "disagree": 0}}, "PBEsol against r²SCAN+rVV10": {"on_each_member's_sign": {"agree": 4, "disagree": 0}, "on_each_pair's_order": {"agree": 6, "disagree": 0}, "mean_difference": -0.11, "mean_absolute_difference_as_percent_of_the_mean_size": 9.6, "mean_absolute_difference_in_changes_between_members_as_percent_of_their_mean_size": 9.9}, "LDA against r²SCAN+rVV10": {"on_each_member's_sign": {"agree": 4, "disagree": 0}, "on_each_pair's_order": {"agree": 6, "disagree": 0}, "mean_difference": -0.11, "mean_absolute_difference_as_percent_of_the_mean_size": 5.5, "mean_absolute_difference_in_changes_between_members_as_percent_of_their_mean_size": 6.0}, "RPBE against r²SCAN+rVV10": {"on_each_member's_sign": {"agree": 4, "disagree": 0}, "on_each_pair's_order": {"agree": 6, "disagree": 0}, "mean_difference": -0.0675, "mean_absolute_difference_as_percent_of_the_mean_size": 25.1, "mean_absolute_difference_in_changes_between_members_as_percent_of_their_mean_size": 25.3}}}]}